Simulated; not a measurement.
{"formula": "Ti4Ni15Cu", "space_group": "P4/mmm", "property": "plasma frequency and Fermi velocity", "method": {"name": "r²SCAN", "program": "The DFT code and BoltzTraP2 26.3.1", "known_error": "In our tests on 28 metals, its plasma frequencies missed the measured ones by 13% in the median and were mostly too high, most of all in the magnets Fe and FeSn, at 1.7 and 2.6 times the measured."}, "notes": ["BoltzTraP2 interpolated the bands from 255 irreducible k-points. The sums over the Fermi surface are at 300 K, without spin–orbit coupling. The plasma frequency is Drude's, unscreened. All electrons are taken to have one mean free path λ, which isn't calculated. Correlations that make electrons heavier are left out.", "These are the figures of the magnetic order that is given, and can change much with that order.", "The remaining notes are on the crystal's structure and ground state.", "r²SCAN can give a metal moments that are too large, or that the real one lacks, and can choose the wrong order."], "caution": "The crystal's structure or ground state is in some doubt; see the notes after the results.", "values": {"plasma_frequency_eV": 2.57, "rms_fermi_velocity_1e5_m_per_s": 2.96, "resistivity_times_mean_free_path_1e-16_ohm_m2": 26.1, "lowest_plasma_frequency_eV": 1.88, "highest_plasma_frequency_eV": 2.86, "resistivity_times_mean_free_path_along_best_axis_1e-16_ohm_m2": 19.8, "resistivity_times_mean_free_path_along_worst_axis_1e-16_ohm_m2": 71.3, "spin_polarisation_of_current_percent": 0}, "structure": {"cell": {"a": 3.561, "c": 17.752}, "sites": [["Ti", "2g", 0, 0, 0.1951], ["Ti", "2g", 0, 0, 0.3988], ["Ni", "1c", 0.5, 0.5, 0], ["Ni", "2e", 0, 0.5, 0.5], ["Ni", "2h", 0.5, 0.5, 0.1987], ["Ni", "2h", 0.5, 0.5, 0.3996], ["Ni", "4i", 0, 0.5, 0.0973], ["Ni", "4i", 0, 0.5, 0.299], ["Cu", "1a", 0, 0, 0]], "relaxed_in": "r²SCAN", "starting_structure": "a calculated one from the Alexandria database"}, "ground_state": {"method": "r²SCAN", "program": "dft", "energy_above_hull_meV_per_atom": 19, "magnetic_order": "ferromagnetic", "kind_of_order_is_decided_in_this_method": false}, "notes_on_the_results": {"notes": ["The plasma frequency is 2.86 eV in the ab plane and 1.88 along c, with a root mean square of 2.57.", "The resistivity times λ is 19.8 × 10⁻¹⁶ Ω m² in the ab plane and 71.3 along c, with a harmonic mean of 26.1.", "The mean plasma frequency is 1.82 eV for the majority spin and 1.82 eV for the minority spin, which add in squares. In these sums the two spins have 0.08 and 0.24 states per eV and atom, with root-mean-square velocities of 4.16 and 2.42 × 10⁵ m/s. With one relaxation time, the current's spin polarisation is 0%.", "The remaining notes are on the crystal's structure and ground state.", "The magnetic order is undecided, since the lowest states are too close to rank with confidence."]}, "run_times": {"this_property": ["r²SCAN single point with band energies, 8 runs (20 atoms, 968 k-points, spin-polarised): from 58 s (bands at 160 k-points) to 1.9 min (bands at 45 k-points) on 16 vCPUs, summing to 11 min.", "BoltzTraP2, band interpolation and Boltzmann transport, 3 runs (20 atoms): from 7 s (29 bands, 45 irreducible k-points) to 10 s (31 bands, 255 irreducible k-points) on 4 vCPUs (AMD EPYC), summing to 24 s.", "Together these used 3.0 vCPU-hours."]}}